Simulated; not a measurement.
{"formula": "CaCN2", "space_group": "R-3m", "property": "orbital make-up of the electronic states", "method": {"name": "r²SCAN, with Löwdin's projections of the states", "program": "our DFT code", "known_error": "In our tests on 61 crystals, our DFT code and VASP agreed within 0.05 eV on a centre and 1 point on a share nine times in ten, but another choice of orbitals often changes a share by 10 to 60% of itself, and typically moves a centre by 0.1 eV, or by 0.3 for an early metal's d and 0.7 for a metal's p."}, "notes": ["Our DFT code projects the states on free atoms' orbitals, made orthogonal by Löwdin's method, and our own script averages over energy, so counts and shares are approximate.", "A shell's centre is the mean energy of the middle 80% of its filled states, over all its element's atoms, and its marks are the means around their 10% and 90% points. Its count includes its share of the bonds, so a formally empty shell has one too.", "What a shell has below the lowest energy that is counted, as in the 2s bands of N, O and F, is left out, so its count can be short.", "Energies are from the valence-band top, and states are counted down to −12 eV. A shell may have gaps between its marks, so its centre is a mean and needn't be a level. Weight in a distant band can pull a mark far out, and the centre too.", "The shares of the highest filled and the lowest empty state are means over any states that are degenerate with them. Those within 0.3 eV can differ, since a flatter band nearby can outweigh that state.", "The empty d shell of Ca is projected on for the shares, and not for the counts.", "The d shell of Ca is wide enough to take in part of the neighbours' states, so its weight in the filled states can be too high.", "The remaining notes are on the crystal's structure and ground state.", "The gap in r²SCAN is typically 20 to 30% too narrow, by our tests."], "caution": "Some of these results are doubtful; see the notes after them.", "values": {"filled_shells": {"C 2p": {"electrons_per_atom": 1.9, "centre_eV": -4.67, "lower_mark_eV": -5.2, "upper_mark_eV": -4.2}, "N 2p": {"electrons_per_atom": 4.2, "centre_eV": -3.04, "lower_mark_eV": -5.6, "upper_mark_eV": -0.6}}, "shares_within_0.3_eV_of_the_valence_band_top_percent": {"N 2p": 95, "Ca 3d": 3, "the rest": 2}, "shares_within_0.3_eV_of_the_conduction_band_bottom_percent": {"Ca 3d": 28, "N 2p": 1, "the rest": 71}, "shares_of_the_highest_filled_state_percent": {"N 2p": 98, "the rest": 2}, "shares_of_the_lowest_empty_state_percent": {"Ca 3d": 27, "the rest": 73}}, "structure": {"cell": {"a": 3.683, "c": 14.795}, "sites": [["Ca", "3a", 0, 0, 0], ["C", "3b", 0, 0, 0.5], ["N", "6c", 0, 0, 0.417]], "relaxed_in": "r²SCAN", "starting_structure": "a measured one from the Crystallography Open Database"}, "ground_state": {"method": "r²SCAN", "program": "our DFT code", "energy_above_hull_meV_per_atom": 0, "magnetic_order": "none"}, "notes_on_the_results": {"notes": ["The rest of the states lies in shells that aren't named, such as most elements' outer s, or in no orbital, as between the atoms. At the conduction-band bottom it is so large that the named shells are a poor description. Most metals' empty p shells aren't projected on, so their neighbours' counts and shares take in part of that weight."]}, "run_times": {"this_property": ["Our DFT code, r²SCAN single point with density of states, 2 runs (4 atoms, 8×8×8 k-mesh, 18×18×18 k-mesh for the density of states): 6 to 11 s each on 4 vCPUs.", "Of these, the runs added for the analysis of the shells used 24 vCPU-seconds.", "Of these, the runs added for the analysis of the band edges used 44 vCPU-seconds."]}}